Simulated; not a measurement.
{"formula": "Mg2Au4AlSn", "space_group": "R-3m", "property": "Bader charges", "method": {"name": "r²SCAN, with Bader's analysis of the density", "program": "our DFT code", "known_error": "In our tests on over 100 crystals, our DFT code's and VASP's mean charges of an element differed by 0.01 e in the median, and by about 0.3 e at most, in perchlorates, where our DFT code's match a calculation with all the electrons."}, "notes": ["Sites are numbered by element in the order of the structure's list, and are given only where an element's atoms differ by 0.05 e or more.", "A Bader charge is not an oxidation state: in a salt it's usually smaller, and in an alloy it also counts how the atoms share the space.", "Our own script averages the atoms' charges, and gives any maximum of the density on a bond between two like atoms of a non-metal or metalloid to those atoms.", "Electrons between the atoms, as in an electride, count as an atom's unless the density has a maximum there.", "The values leave out spin–orbit coupling."], "structure": {"cell": {"a": 4.629, "c": 23.426}, "sites": [["Mg", "6c", 0, 0, 0.2484], ["Au", "6c", 0, 0, 0.1137], ["Au", "6c", 0, 0, 0.3644], ["Al", "3a", 0, 0, 0], ["Sn", "3b", 0, 0, 0.5]], "relaxed_in": "r²SCAN", "starting_structure": "a calculated one from the Alexandria database"}, "values": {"mean_charges_e": {"Mg": 1.65, "Au": -1.35, "Al": 1.81, "Sn": 0.31}, "charges_of_unlike_sites_e": {"Au1": -1.42, "Au2": -1.29}, "mean_basin_volumes_Å3": {"Mg": 5.7, "Au": 26.2, "Al": 7.4, "Sn": 21.3}}, "ground_state": {"method": "r²SCAN", "program": "our DFT code", "energy_above_hull_meV_per_atom": 75, "magnetic_order": "none"}, "run_times": {"this_property": ["Our DFT code, r²SCAN single point with Bader charges (8 atoms, 722 k-points): 11 s on 4 vCPUs (AMD EPYC)."]}}